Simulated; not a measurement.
{"material": "amorphous SiO₂/largely crystalline HfO₂ with an oxide layer of 75% Yb and 25% Ta", "family": "dipole layers between amorphous silica and largely crystalline hafnia", "design": {"dopant": "Yb", "codopant": "Ta", "share": 25}, "added_cations_1e14_per_cm2": {"Ta": 1.81, "Yb": 5.44}, "method": "Learned potentials made this structure. NEP89 quenched the two films, and PET-MAD relaxed them, and then, with every mass set to 25 u, melted the middle of the stack at 5000 K, held it at 3200 K for 4.5 ps, cooled it to 1400 K in 9 ps and then to 100 K, and relaxed it. r²SCAN in VASP at 420 eV (PAW, Γ point, dipole correction) then relaxed it for up to 12 steps, towards 0.12 eV/Å. Atoms tagged 0 stayed where the potentials put them, and those tagged 2 moved as one body. A threshold shift is the vacuum step of a blank, which is the same stack with a layer of HfO₂, less this stack's. The learned potential is poor for open 4f shells, so it melted Lu in place of Yb, and only the DFT relaxation tells the two apart. There Yb is trivalent, with its 4f electrons held in the core, so their levels are left out of the gap. Our DFT code has no PAW file of Eu, Gd or Yb with 4f in the core, so VASP calculated these cells. The undoped ones are our DFT code's.", "check_against_measurements": "This method missed its check: for six elements, differences between mean shifts were 0.32 V off, where 0.25 was allowed and predicting no change gives 0.44. That supports a large change's direction, and not its size. The other quantities are unchecked. No measured shift was compared for Yb.", "limits": "There is no silicon channel, gate metal or fixed charge, and the layer was put at the interface by hand. The potentials have no explicit long-range electrostatics. PET-MAD's energies favour large dipoles more than r²SCAN's do, so it probably exaggerates differences between layers. The slab's free faces can set its gap. The melt's height is fixed by an assumed volume for each oxide, which the added thickness mostly repeats.", "note": "This is one small glass. Its step scatters from glass to glass by 0.6 to 1.2 V, depending on the layer, so only the mean of many is a prediction. A state's shares are of its weight inside VASP's PAW spheres, and another division would give other shares.", "zero_of_the_shifts": "The blank only adds HfO₂ to HfO₂, which should shift nothing, yet its vacuum step lies 0.26 ± 0.05 V from that of the stack with no layer, for an unknown cause. So the zero of these shifts is unsure by about that much, and those from the blank were mostly more negative than the measured ones.", "threshold_shift_of_all_cells_V": {"mean": 0.003, "standard_error": 0.075, "cells": 128, "mean_from_the_stack_with_no_layer": 0.268}, "r2SCAN": {"vacuum_step_hafnia_less_silica_eV": -0.284, "slab_gap_eV": 4.061, "highest_filled_state_shares": {"O": 0.9, "Si": 0.0, "Hf": 0.06, "Ta": 0.01, "Yb": 0.03}, "lowest_empty_state_shares": {"O": 0.15, "Si": 0.0, "Hf": 0.72, "Ta": 0.05, "Yb": 0.09}, "threshold_shift_V": -0.17, "largest_force_left_eV_per_angstrom": 0.056, "dopants": {"Ta": {"effective_coordination_number": 4.85, "oxygen_bond_angstrom": 1.946, "share_of_its_oxygens_on_Si": 0.64, "share_of_its_oxygens_on_Hf": 0.45}, "Yb": {"effective_coordination_number": 5.15, "oxygen_bond_angstrom": 2.2, "share_of_its_oxygens_on_Si": 0.46, "share_of_its_oxygens_on_Hf": 0.69}}, "Si_O_Si_bridges": 39, "oxygens_on_one_Si": 19, "O_O_bonds": 0}, "structure_from_the_learned_potentials": {"cell_angstrom": [10.5, 10.5, 30.0], "elements": "O O Si Si Si O O O Si O O Si O O Si O Si O Si Si O O O O O Si O Si O O O O Si O Si Si O O Si O O O O Si O O O O O O Si O O Si O O O O O O Si O Si O Si Si O O O Si Si O O O O O O O Hf O O Hf O Hf O Hf Hf O Hf O Hf Hf O O Hf O O O Hf O O O O O O Hf O O Hf O O Hf O O Hf O Hf O Hf O Hf Hf Hf O Hf O Hf O O O Hf O O O O O O O O O Hf O O Hf O Ta Yb O O Yb Yb Yb O Ta O O Yb O O O O O O O O Yb", "tags": "1110001110011001101110100001111000000010001001111010111100111110101110002211112111212211122112112221222112211121111121111221221112121211221111121111111111111111111111", "positions_angstrom": [[4.925, 5.93, 13.077], [9.704, 0.818, 10.891], [0.358, 6.088, 11.052], [5.177, 0.056, 7.211], [10.236, 8.836, 7.597], [8.065, 0.122, 8.91], [2.84, 4.139, 12.797], [3.835, 0.828, 10.52], [6.493, 0.79, 13.138], [1.141, 4.42, 7.991], [4.697, 5.555, 6.031], [2.089, 4.001, 11.405], [10.136, 8.125, 17.632], [2.021, 5.082, 5.626], [1.091, 3.98, 6.425], [0.187, 9.042, 13.321], [2.959, 8.673, 15.362], [6.965, 6.523, 7.174], [9.127, 10.1, 10.05], [5.232, 3.655, 9.592], [0.849, 6.371, 9.538], [5.476, 10.496, 8.774], [7.852, 6.884, 9.471], [4.266, 1.364, 6.812], [8.49, 2.088, 7.182], [3.159, 6.142, 6.156], [2.283, 10.496, 5.841], [5.442, 0.796, 10.198], [0.467, 4.458, 11.449], [1.873, 2.489, 10.777], [5.454, 4.604, 10.886], [9.384, 10.019, 6.801], [2.674, 8.983, 6.355], [4.204, 9.258, 6.932], [2.622, 1.268, 6.825], [8.585, 3.684, 6.838], [8.774, 4.814, 8.018], [2.877, 6.382, 7.744], [2.847, 1.782, 9.675], [6.706, 0.15, 6.605], [2.934, 7.616, 5.473], [1.292, 8.655, 7.186], [0.51, 1.333, 13.726], [8.154, 0.487, 7.332], [1.854, 2.555, 6.246], [8.336, 9.0, 11.01], [2.746, 4.94, 10.197], [7.88, 1.549, 13.048], [6.082, 2.292, 9.909], [9.471, 7.399, 7.404], [5.04, 2.616, 15.147], [7.084, 4.106, 6.247], [6.752, 6.992, 11.824], [2.401, 2.638, 16.747], [6.055, 0.248, 11.612], [7.335, 4.607, 12.8], [10.009, 3.853, 5.992], [5.543, 4.683, 8.394], [2.366, 9.968, 14.493], [9.372, 6.566, 11.447], [8.085, 7.416, 10.953], [5.426, 4.175, 15.062], [0.776, 10.259, 14.171], [2.164, 1.002, 8.384], [6.131, 5.391, 12.128], [2.068, 5.464, 8.807], [0.279, 5.646, 18.747], [3.798, 2.995, 9.118], [3.396, 2.711, 15.433], [8.352, 6.4, 8.037], [6.032, 5.204, 6.921], [10.206, 9.215, 9.178], [9.388, 3.324, 22.883], [1.882, 10.184, 22.264], [9.42, 1.439, 20.778], [10.235, 5.143, 21.052], [2.707, 8.92, 16.982], [2.398, 6.986, 18.65], [3.324, 8.585, 22.712], [10.068, 3.216, 19.023], [7.715, 4.574, 20.871], [8.562, 1.821, 18.856], [9.966, 8.668, 24.527], [5.981, 3.811, 21.59], [1.913, 1.59, 24.189], [3.094, 1.548, 22.526], [5.945, 10.252, 16.419], [5.048, 5.792, 21.568], [8.768, 4.922, 19.008], [4.142, 3.366, 22.679], [8.699, 1.405, 22.678], [0.533, 0.052, 20.6], [1.859, 9.974, 19.088], [6.823, 4.741, 23.423], [5.98, 10.451, 21.499], [1.546, 1.25, 16.759], [9.779, 7.018, 22.642], [7.225, 7.731, 24.454], [5.95, 6.605, 23.502], [1.693, 1.734, 20.772], [9.893, 10.16, 22.387], [1.517, 3.54, 22.389], [1.994, 8.636, 24.343], [6.79, 1.984, 21.989], [6.625, 6.822, 15.145], [0.639, 6.911, 24.102], [1.736, 6.8, 22.404], [5.144, 3.698, 19.735], [6.146, 7.402, 20.507], [2.474, 4.988, 20.486], [1.905, 5.015, 24.412], [4.996, 1.805, 18.935], [10.42, 8.447, 20.312], [5.761, 1.795, 16.38], [0.794, 9.689, 17.277], [1.218, 7.996, 15.517], [8.732, 5.228, 22.644], [7.842, 6.905, 19.24], [0.939, 3.633, 20.414], [3.232, 5.376, 16.58], [1.138, 6.814, 20.307], [3.036, 5.161, 22.703], [0.524, 3.373, 24.083], [4.414, 1.206, 20.704], [8.395, 8.528, 23.049], [9.908, 1.408, 24.371], [3.525, 8.812, 18.92], [10.374, 10.446, 15.562], [4.588, 0.01, 17.892], [7.392, 10.321, 23.047], [3.493, 5.239, 14.468], [9.929, 5.199, 24.424], [9.355, 6.488, 14.313], [5.409, 8.376, 22.265], [7.441, 6.88, 22.071], [2.9, 8.148, 20.783], [3.954, 6.751, 23.764], [4.32, 0.009, 22.95], [1.049, 3.557, 16.408], [7.635, 9.08, 20.776], [8.786, 8.742, 19.047], [5.18, 6.843, 18.683], [5.227, 9.141, 19.977], [0.7, 10.258, 23.977], [8.291, 5.458, 17.037], [10.34, 2.119, 15.648], [5.589, 7.944, 13.829], [6.779, 0.958, 19.407], [7.269, 9.082, 17.435], [6.818, 6.947, 17.204], [3.821, 5.162, 18.693], [1.2, 6.136, 16.867], [7.538, 3.427, 18.518], [0.472, 7.142, 13.878], [1.284, 6.805, 12.157], [6.528, 10.021, 14.194], [9.613, 2.294, 12.338], [4.631, 9.091, 15.536], [1.452, 5.652, 14.63], [9.476, 3.331, 14.534], [9.842, 0.02, 18.7], [3.471, 7.377, 14.445], [5.327, 1.787, 13.774], [8.988, 1.806, 16.819], [3.239, 2.922, 18.105], [7.876, 4.974, 14.841]]}, "structure_after_r2SCAN": {"cell_angstrom": [10.5, 10.5, 30.0], "elements": "O O Si Si Si O O O Si O O Si O O Si O Si O Si Si O O O O O Si O Si O O O O Si O Si Si O O Si O O O O Si O O O O O O Si O O Si O O O O O O Si O Si O Si Si O O O Si Si O O O O O O O Hf O O Hf O Hf O Hf Hf O Hf O Hf Hf O O Hf O O O Hf O O O O O O Hf O O Hf O O Hf O O Hf O Hf O Hf O Hf Hf Hf O Hf O Hf O O O Hf O O O O O O O O O Hf O O Hf O Ta Yb O O Yb Yb Yb O Ta O O Yb O O O O O O O O Yb", "tags": "1110001110011001101110100001111000000010001001111010111100111110101110002211112111212211122112112221222112211121111121111221221112121211221111121111111111111111111111", "positions_angstrom": [[4.951, 5.949, 12.968], [9.736, 0.883, 10.814], [0.423, 6.144, 10.995], [5.177, 0.056, 7.211], [10.236, 8.836, 7.597], [8.065, 0.122, 8.91], [2.84, 4.107, 12.751], [3.816, 0.835, 10.518], [6.535, 0.775, 13.052], [1.141, 4.42, 7.991], [4.697, 5.555, 6.031], [2.076, 4.007, 11.373], [10.191, 8.06, 17.388], [2.021, 5.082, 5.626], [1.091, 3.98, 6.425], [0.203, 9.088, 13.03], [2.995, 8.748, 15.114], [6.965, 6.523, 7.174], [9.148, 10.134, 10.041], [5.218, 3.645, 9.575], [0.842, 6.396, 9.466], [5.476, 10.496, 8.774], [7.937, 6.85, 9.5], [4.266, 1.364, 6.812], [8.49, 2.088, 7.182], [3.159, 6.142, 6.156], [2.283, 10.496, 5.841], [5.422, 0.782, 10.194], [0.461, 4.508, 11.393], [1.836, 2.51, 10.733], [5.439, 4.613, 10.841], [9.384, 10.019, 6.801], [2.674, 8.983, 6.355], [4.204, 9.258, 6.932], [2.622, 1.268, 6.825], [8.585, 3.684, 6.838], [8.774, 4.814, 8.018], [2.877, 6.382, 7.744], [2.831, 1.787, 9.672], [6.706, 0.15, 6.605], [2.934, 7.616, 5.473], [1.292, 8.655, 7.186], [0.513, 1.384, 13.498], [8.154, 0.487, 7.332], [1.854, 2.555, 6.246], [8.34, 9.049, 10.996], [2.748, 4.953, 10.185], [7.89, 1.571, 12.889], [6.057, 2.28, 9.906], [9.471, 7.399, 7.404], [5.042, 2.612, 15.005], [7.084, 4.106, 6.247], [6.795, 7.015, 11.775], [2.374, 2.61, 16.554], [6.041, 0.177, 11.57], [7.408, 4.617, 12.626], [10.009, 3.853, 5.992], [5.543, 4.683, 8.394], [2.382, 10.022, 14.228], [9.487, 6.709, 11.487], [8.143, 7.463, 10.955], [5.427, 4.168, 14.899], [0.786, 10.299, 13.897], [2.164, 1.002, 8.384], [6.16, 5.408, 12.042], [2.068, 5.464, 8.807], [0.322, 5.566, 18.496], [3.783, 2.993, 9.097], [3.409, 2.632, 15.285], [8.352, 6.4, 8.037], [6.032, 5.204, 6.921], [10.206, 9.215, 9.178], [9.39, 3.304, 22.567], [1.884, 10.165, 21.948], [9.398, 1.387, 20.47], [10.238, 5.109, 20.762], [2.72, 8.915, 16.732], [2.39, 6.986, 18.383], [3.327, 8.565, 22.397], [10.057, 3.168, 18.763], [7.718, 4.55, 20.585], [8.56, 1.779, 18.569], [9.969, 8.648, 24.212], [5.989, 3.788, 21.308], [1.915, 1.57, 23.873], [3.096, 1.528, 22.21], [5.976, 10.27, 16.251], [5.065, 5.774, 21.264], [8.78, 4.87, 18.76], [4.144, 3.347, 22.363], [8.702, 1.386, 22.362], [0.537, 0.042, 20.306], [1.851, 9.94, 18.816], [6.826, 4.721, 23.108], [5.975, 10.435, 21.203], [1.511, 1.222, 16.563], [9.781, 6.998, 22.326], [7.228, 7.712, 24.138], [5.952, 6.585, 23.186], [1.668, 1.721, 20.468], [9.895, 10.14, 22.072], [1.52, 3.52, 22.074], [1.996, 8.616, 24.027], [6.804, 1.965, 21.659], [6.641, 6.808, 14.938], [0.641, 6.891, 23.787], [1.738, 6.78, 22.088], [5.16, 3.69, 19.448], [6.152, 7.4, 20.225], [2.487, 5.001, 20.218], [1.908, 4.996, 24.096], [5.007, 1.812, 18.655], [10.437, 8.419, 20.042], [5.768, 1.814, 16.259], [0.798, 9.669, 17.012], [1.208, 8.088, 15.269], [8.735, 5.208, 22.328], [7.861, 6.867, 18.979], [0.962, 3.634, 20.1], [3.234, 5.375, 16.366], [1.149, 6.804, 20.037], [3.038, 5.141, 22.388], [0.527, 3.353, 23.768], [4.416, 1.206, 20.419], [8.398, 8.508, 22.733], [9.911, 1.388, 24.055], [3.532, 8.807, 18.653], [10.384, 10.447, 15.296], [4.557, 0.007, 17.649], [7.394, 10.302, 22.731], [3.487, 5.301, 14.325], [9.931, 5.179, 24.108], [9.371, 6.522, 14.231], [5.412, 8.356, 21.95], [7.443, 6.868, 21.77], [2.911, 8.129, 20.493], [3.957, 6.732, 23.448], [4.323, -0.011, 22.635], [1.046, 3.532, 16.164], [7.639, 9.055, 20.471], [8.815, 8.688, 18.79], [5.168, 6.856, 18.423], [5.233, 9.139, 19.693], [0.703, 10.238, 23.661], [8.313, 5.438, 16.81], [10.346, 2.1, 15.416], [5.617, 7.974, 13.66], [6.764, 0.928, 19.07], [7.274, 9.046, 17.223], [6.82, 6.933, 16.984], [3.824, 5.162, 18.459], [1.174, 6.21, 16.657], [7.557, 3.395, 18.261], [0.457, 7.204, 13.684], [1.439, 6.823, 12.032], [6.645, 10.036, 14.12], [9.568, 2.44, 12.194], [4.653, 9.17, 15.293], [1.462, 5.726, 14.457], [9.486, 3.364, 14.314], [9.836, -0.035, 18.409], [3.494, 7.42, 14.257], [5.346, 1.752, 13.655], [8.955, 1.75, 16.546], [3.169, 2.937, 17.926], [7.934, 4.975, 14.684]]}, "run_times": ["melt and quench of 2 cells with the learned potential PET-MAD, 64 runs (166 atoms): 2,061 to 5,567 s each on 4 vCPUs (AMD EPYC, Intel Xeon).", "r²SCAN relaxation in VASP, 128 runs (166 atoms): 935 to 7,889 s each on 16 vCPUs (AMD EPYC, Intel Xeon).", "HSE06 single point in VASP, 4 runs (166 atoms): 1,552 to 1,945 s each on 16 vCPUs (AMD EPYC)."]}